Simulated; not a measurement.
{"formula": "ScNbAl4", "space_group": "F-43m", "property": "optical response and colour of a metal", "method": {"name": "r²SCAN", "program": "dft", "known_error": "In our tests on 21 metals, its reflectance near 633 nm missed the measured one by 4 percentage points in the median, but by 19 to 28 in copper, TiN and AuAl₂, and in an earlier test by 38 in VN."}, "notes": ["The spectrum is that of independent particles, without local fields or spin–orbit coupling. The free electrons' damping isn't calculated, but taken as 0.1 eV. The transitions between bands are smeared by 0.1 eV, and their lifetimes, which would smooth peaks and dips, are left out.", "A reflectance is a flat surface's at normal incidence, and the colour is that of its mirror reflection in daylight. They and ε are means over polarisations. The film is free-standing and has that mean ε, and the sunlight is AM1.5G. The sphere is far smaller than the wavelength, and a value for a range is a mean over photon energy."], "caution": "Some of these results are doubtful; see the notes after them.", "structure": {"cell": {"a": 7.374}, "sites": [["Sc", "4a", 0, 0, 0], ["Nb", "4c", 0.25, 0.25, 0.25], ["Al", "16e", 0.6247, 0.6247, 0.6247]], "relaxed_in": "r²SCAN", "starting_structure": "a calculated one from the Alexandria database"}, "values": {"unscreened_plasma_energy_of_free_electrons_eV": null, "lowest_plasmon_eV": null, "interband_onset_eV": null, "reflectance_percent": {"450 nm": 55, "550 nm": 58, "633 nm": 59, "650 nm": 59}, "permittivity_at_633_nm": {"ε1": 6.9, "ε2": 33}, "interband_ε2": {"0.5 eV": 31, "0.75 eV": 34, "1 eV": 32, "1.25 eV": 34, "1.5 eV": 33, "2 eV": 32, "3 eV": 20, "5 eV": 12}, "colour_CIELAB": {"L*": 80, "a*": 1, "b*": 2, "C*": 2}, "sunlight_absorbed_by_an_opaque_piece_percent": 43, "daylight_through_a_10_nm_film_percent": 15, "absorption_of_a_small_sphere_in_water_um2_per_um3": {"400 to 700 nm": 10, "700 to 1350 nm": 2.8}, "mean_interband_ε2_from_800_to_2500_nm": 33}, "ground_state": {"method": "r²SCAN", "program": "dft", "energy_above_hull_meV_per_atom": 25, "magnetic_order": "none"}, "notes_on_the_results": {"notes": ["In this method it is a semimetal, whose few free carriers depend on how the Fermi level is smeared. Their plasma energy comes out about 0.8 eV, which is too rough to count as a value, and the plasmon gets none either.", "Up to 8 eV, the mean ε₂ of the transitions between bands has a local peak of 37 at 1.8 eV. It is already over 1 at 0.3 eV, the lowest energy that is looked at, so no onset is given.", "The absorption of a small sphere of it in water has no strong, clear peak between 0.5 and 5 eV, but rises to 44 μm² per μm³ by 5 eV. The sphere's plasmon needs ε₁ near −3.5 and a small ε₂.", "The remaining notes are on the crystal's structure and ground state.", "The ground state's bands, in r²SCAN, touch or overlap only slightly, and that functional can close a real gap."]}, "run_times": {"this_property": ["r²SCAN single point with independent-particle optics (6 atoms, 9×9×9 k-mesh, 59 bands, k·p interpolation between the k-points): 17 s on 4 vCPUs (AMD EPYC)."]}}